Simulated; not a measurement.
{"formula": "SrPbBr4", "space_group": "P2/m", "property": "refractive index and optical absorption", "method": {"name": "r²SCAN+rVV10 by independent particles, moved to HSE06's gap, without excitons, local fields, phonons or spin–orbit coupling", "program": "dft", "known_error": "In our tests on 54 crystals with direct gaps over 1.2 eV, it missed the refractive index measured below the gap by 3% on average, while Abbe numbers were about a quarter too high, and absorption near the edge was often only half the measured."}, "notes": ["Local fields would lower the index and the absorption most for light polarised perpendicular to its layers. In our tests on four layered semiconductors, that index less the one within the layers was 0.2 to 0.6 too high, so a large birefringence may be half the real one, and a small one many times too small or of the wrong sign. If p, d or f levels of Pb form a band edge, spin–orbit coupling mixes them, which can shrink the spread between polarisations.", "The onsets share the error of HSE06's gap. In our tests on ten halides of Tl or Pb, HSE06 without spin–orbit coupling missed the measured gap by 0.3 eV on average, either way.", "In our tests on five halides of Tl or Pb, HSE06's gap with the coupling was 0.4 to 1.0 eV narrower than the measured one.", "Coordinates of k are in the reciprocal axes of the conventional cell.", "The remaining notes are on the crystal's structure and ground state.", "Without spin–orbit coupling, the gap in r²SCAN+rVV10 of a halide of Tl or Pb is typically about 10% too narrow.", "With spin–orbit coupling a gap in r²SCAN+rVV10 is usually too narrow, so it needn't be nearer the real one than the gap without."], "caution": "Some of these results are doubtful; see the notes after them.", "structure": {"cell": {"a": 6.194, "b": 4.473, "c": 7.765, "beta": 90.16}, "sites": [["Sr", "1a", 0, 0, 0], ["Pb", "1f", 0, 0.5, 0.5], ["Br", "2m", 0.2603, 0, 0.3338], ["Br", "2n", 0.2589, 0.5, 0.8328]], "relaxed_in": "r²SCAN+rVV10", "starting_structure": "a calculated one from the Alexandria database"}, "values": {"refractive_index_at_long_wavelengths": 1.96, "electronic_permittivity": 3.85, "refractive_index_at_589_nm": 2.03, "refractive_index_at_589_nm_by_polarisation": {"along a": 1.97, "along c": 2.06, "along b": 2.06}, "birefringence_at_long_wavelengths": 0.079, "birefringence_at_589_nm": 0.089, "abbe_number": 20, "onset_of_direct_absorption_at_1_per_μm_eV": 4.33, "onset_above_band_gap_eV": 0.28, "onset_of_direct_absorption_at_10_per_μm_eV": 4.88, "direct_absorption_at_589_nm_per_μm": 0, "efficiency_of_an_ideal_solar_cell_0.5_μm_thick_by_direct_absorption_percent": 0.0}, "ground_state": {"method": "r²SCAN+rVV10", "program": "dft", "energy_above_hull_meV_per_atom": 50, "magnetic_order": "none"}, "notes_on_the_results": {"notes": ["Every transition is moved up by 0.49 eV, which makes the least direct gap 4.29 eV, as in HSE06. The band gap in HSE06 is 4.05 eV, and without phonons nothing is absorbed between the two.", "The transition across r²SCAN+rVV10's least direct gap, at the zone-boundary point k = (0, 0, 0.5), is allowed: its Kane energy 2|p|²/m is 1.42 eV, as a mean over polarisations.", "Some polarisation reaches 1 per μm at 4.30 eV, and at 4.83 eV all of them do, a spread of 0.53 eV. The first polarisation lies at 32° from c and the last along b, 90° apart.", "Up to 11 eV, the mean ε₂, smoothed by 0.1 eV, has peaks of 7.7 at 6.1 eV and 3.7 at 9.1 eV.", "Spin–orbit coupling, which is left out, narrows the least direct gap by 0.62 eV, and may move the onsets by as much."]}, "run_times": {"this_property": ["HSE06 single point with band energies (6 atoms, 45 k-points, bands at 9 k-points): 12 s on 16 vCPUs (Intel Xeon).", "r²SCAN+rVV10 single point with independent-particle optics (6 atoms, 80 k-points, 40-point k-mesh for the optics, 69 bands, k·p interpolation between the k-points): 88 s on 4 vCPUs (Intel Xeon).", "r²SCAN+rVV10 single point with independent-particle optics (6 atoms, 80 k-points, 1 k-point for the optics, 23 empty bands): 44 s on 4 vCPUs (Intel Xeon).", "Together these used 12 vCPU-minutes."]}}